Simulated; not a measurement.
{"formula": "Ba2AgCuS2F2", "space_group": "P-4m2", "property": "band gap under pressure", "method": {"name": "r²SCAN, from cells of slightly less and more volume with the shape and atoms relaxed, at 0 K", "program": "dft", "known_error": "In our tests of r²SCAN on nine mostly stiff crystals without moments, the gap's dE/d ln V was on average 1.0 eV from the measured one and its dE/dP 7 meV per GPa, though a soft crystal's error per GPa can be many times that."}, "notes": ["The remaining notes are on the crystal's structure and ground state.", "r²SCAN puts Cu's and Ag's filled d levels too high, so such a compound's gap is typically 0.6 to 1.1 eV too narrow, and can close."], "caution": "Some of these results are doubtful; see the notes after them.", "values": {"gap_slope_with_pressure_meV_per_GPa": 62.6, "gap_slope_with_log_volume_eV": -3.85, "least_direct_gap_slope_with_log_volume_eV": -3.85, "hydrostatic_bulk_modulus_GPa": 61.5}, "structure": {"cell": {"a": 4.184, "c": 9.2}, "sites": [["Ag", "1a", 0, 0, 0], ["Ba", "2g", 0, 0.5, 0.3279], ["Cu", "1b", 0.5, 0.5, 0], ["S", "2g", 0, 0.5, 0.8383], ["F", "1c", 0.5, 0.5, 0.5], ["F", "1d", 0, 0, 0.5]], "relaxed_in": "r²SCAN", "starting_structure": "a calculated one from the Open Quantum Materials Database"}, "ground_state": {"method": "r²SCAN", "program": "dft", "energy_above_hull_meV_per_atom": 32, "band_gap_eV": 1.92, "magnetic_order": "none"}, "notes_on_the_results": {"notes": ["With 2% less and more volume (steps of 0.02 in ln V), and the shape and atoms relaxed, the pressure changes by +1.29 and −1.17 GPa, which is a bulk modulus of 61.5 GPa. Each 1% of volume changes a by 0.31% and c by 0.39%.", "The r²SCAN gap changes by +77 meV when squeezed and by −77 meV when stretched, so dE/d ln V is −3.85 eV and dE/dP is 62.6 meV per GPa.", "The gap stays direct, so the least direct gap has nearly the same slope.", "A small strain leads to a lower energy, so the structure may be unstable, and these results are for it with its symmetry kept."]}, "run_times": {"this_property": ["r²SCAN relaxation in a fixed cell, 5 runs (8 atoms, 256 k-points): from 28 s (2 steps) to 48 s (3 steps) on 4 vCPUs (AMD EPYC), summing to 3.0 min.", "r²SCAN single point with band energies, 3 runs (8 atoms, 64 k-points): from 12 s (bands at 24 k-points) to 14 s (bands at 30 k-points) on 4 vCPUs (AMD EPYC), summing to 38 s.", "Together these used 15 vCPU-minutes."]}}